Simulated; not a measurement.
{"title": "NH₃(g) + C₂H₅* → NH₂* + C₂H₆(g), at a surface Ga atom on GaN(10-10)", "sort": "exchange with a surface group", "process": "epitaxy on GaN from the vapour, or its doping, pretreatment or contamination", "equation": "NH₃(g) + C₂H₅* → NH₂* + C₂H₆(g)", "surface": "GaN(10-10): the unreconstructed m-plane. It is clean but for the reacting site. The site is two bonded surface atoms (Ga and N), of which the first bears C₂H₅ and the second H. The step takes place at the first of those two atoms. In the equation, * marks a group on the surface.", "molecules": ["ammonia"], "series": [{"series": "exchange with a surface group, as the reaction changes (crystal: GaN; face: (10-10); cover of the other sites: none; other atom's group: H; at a surface Ga atom)", "what_changes": "the reaction", "here": "NH₃(g) + C₂H₅* → NH₂* + C₂H₆(g)"}, {"series": "exchange with a surface group, as the crystal changes (reaction: NH₃(g) + C₂H₅* → NH₂* + C₂H₆(g); face: (10-10); cover of the other sites: none; other atom's group: H)", "what_changes": "the crystal", "here": "GaN, at a surface Ga atom"}, {"series": "exchange with a surface group, as the face changes (reaction: NH₃(g) + C₂H₅* → NH₂* + C₂H₆(g); crystal: GaN; cover of the other sites: none; other atom's group: H; at a surface Ga atom)", "what_changes": "the face", "here": "(10-10)"}], "method": {"slab": "The slab has 6 atomic layers, and was built at the bulk's r²SCAN+rVV10 lattice constants. Its lowest two layers are held, as is the underside's ending of H. The top's reconstruction and cover were chosen, and weren't tested against others. For this record DFT relaxed all but the 48 held atoms of the slab's 120 (Ga₄₈C₂H₂₂N₄₈), in a periodic cell of 12.71 by 10.35 Å at 90° (1.32 nm²) that is 25 Å high.", "dft": "Plane-wave PAW DFT in our DFT code, with a cutoff of 510 eV (around which the plane waves fade out), a 2×2 mesh of k-points shifted from Γ by 0.5 and 0.5 of a step, Gaussian smearing of 0.02 eV and a dipole correction. Each gas is one molecule in a box, at the same cutoff. Structures were converged on r²SCAN+rVV10's own forces, to 0.03 eV/Å unless a doubt says otherwise, by our optimiser, in which a learned potential only chooses the next point. Each energy is then a single point with a search for lower electronic states, magnetic ones included. The values in HSE06-D3(BJ), rev-vdW-DF2, RPBE and ωB97M-V are such single points on r²SCAN+rVV10's structures, and not those methods' own minima or saddles. RPBE has no dispersion term, so can put a state that dispersion binds, as it does a large adsorbed molecule, far too high.", "search": "Paths were searched with the potential PET-MAD (PET-MAD-S 1.6, learned from r²SCAN without spin), with D3(BJ) added. From 1 choice of reacting atoms it relaxed 96 poses with the bonds half made, tried to climb from 2 of them to saddles, and drove the bonds from 26 other starts, and found 4 paths, repeats included. 3 of the lowest paths were then tried in DFT. The record gives one that runs downhill from the gas if there is one, and otherwise the lowest, preferring those without side reactions. Each saddle has a negative curvature in DFT, and was followed down on both sides. A lower path, or another reaction altogether, may exist. Any barrier between the gas and the path's start wasn't searched for in DFT.", "zero_point_terms": "They are harmonic, from the vibrations of 16 atoms at and around the reacting bonds, with all the others held. Each is for r²SCAN+rVV10's own states, and needn't suit a method whose value is between others.", "warnings": "The optimiser's points go through the program's interface for dynamics, which can warn of a trajectory's energy whenever the search jumps to an unrelated structure. A real change of electronic state at a given structure shows against its single point, and is then listed as a doubt."}, "known_errors": ["This sort of step hasn't been checked against measurements. Where 17 of our saddles' energies from the gas were set against experiments, mostly for small molecules on silicon and metals, r²SCAN+rVV10 was off by 0.38 eV on average (70% of their mean size), and too low in 16. On the same structures the error was 0.30 eV (55%) in rev-vdW-DF2, 0.28 eV (51%) in RPBE.", "In 94 random steps of this kind, a second search with two to four times the tries found a path more than 0.1 eV lower, or one with no barrier, in 6, where barriers averaged 1.0 eV. Six slower ones hadn't ended, and neither search can find a mechanism that wasn't among its routes.", "On our structures, mostly of non-metals, VASP's single points repeated 133 of r²SCAN+rVV10's barriers to 0.008 eV on average (1% of their mean size), and 159 reaction energies to 0.012 eV (1%). A finer k-mesh moved such values by under 0.01 eV on average (under 1%), and by 0.17 eV at most.", "Energies are electronic ones, extrapolated to no smearing, with no zero-point, thermal or entropy terms and no spin–orbit coupling. They hold for this slab and coverage, and the slab's size wasn't varied for this case."], "doubts": ["Some of these results are doubtful; see the notes after them."], "reacting_bonds": {"site_and_mechanism": "the molecule's H atom bonds to the surface group's C atom, and the rest of the molecule stays on the surface", "bonds_to_form": ["H122–C114"], "bonds_to_break": ["N121–H122", "Ga2–C114"], "pairs_that_the_search_drew_together": ["N121–Ga2"]}, "outcome": "One saddle was found on the path.", "values": [{"quantity": "barrier", "definition": "The energy of the saddle less that of the adsorbed complex. The path itself starts 0.10 eV above the latter, and no barrier between those two was calculated.", "eV": {"r²SCAN+rVV10": 1.63, "HSE06-D3(BJ)": 1.7, "rev-vdW-DF2": 1.57, "RPBE": 1.5, "ωB97M-V": 1.81}, "agreement": "The slab's 4 methods with dispersion span 0.24 eV, or 15% of r²SCAN+rVV10's value.", "zero_point_term_to_add_eV": {"r²SCAN+rVV10": -0.15}}, {"quantity": "saddle's energy from the gas", "definition": "The energy of the saddle less that of the reactants apart. It's negative where the saddle lies below the gas's level.", "eV": {"r²SCAN+rVV10": -0.06, "HSE06-D3(BJ)": 0.03, "rev-vdW-DF2": 0.04, "RPBE": 0.51, "ωB97M-V": 0.15}, "agreement": "The slab's 4 methods with dispersion disagree on the sign, and span 0.21 eV. RPBE, without dispersion, has the opposite sign to r²SCAN+rVV10.", "zero_point_term_to_add_eV": {"r²SCAN+rVV10": -0.02}}, {"quantity": "reverse barrier", "definition": "The energy of the saddle less that of the path's end.", "eV": {"r²SCAN+rVV10": 0.23, "HSE06-D3(BJ)": 0.25, "rev-vdW-DF2": 0.23, "RPBE": 0.36, "ωB97M-V": 0.38}, "agreement": "The slab's 4 methods with dispersion span 0.15 eV, or 65% of r²SCAN+rVV10's value.", "zero_point_term_to_add_eV": {"r²SCAN+rVV10": -0.08}}, {"quantity": "adsorption energy", "definition": "The energy of the adsorbed complex less that of the reactants apart. It's negative where the gas binds, before it reacts. Only places near the reacting sites were searched.", "eV": {"r²SCAN+rVV10": -1.69, "HSE06-D3(BJ)": -1.67, "rev-vdW-DF2": -1.52, "RPBE": -1.0, "ωB97M-V": -1.66}, "agreement": "The slab's 4 methods with dispersion agree on the sign, and span 0.17 eV, or 10% of r²SCAN+rVV10's value. RPBE, without dispersion, has the same sign as r²SCAN+rVV10.", "zero_point_term_to_add_eV": {"r²SCAN+rVV10": 0.13}}, {"quantity": "reaction energy", "definition": "The energy of the products apart less that of the reactants apart. It's negative where the step releases energy. The surface after was relaxed from this path's end, and may not be in its lowest form.", "eV": {"r²SCAN+rVV10": -0.45, "HSE06-D3(BJ)": -0.32, "rev-vdW-DF2": -0.46, "RPBE": -0.62, "ωB97M-V": -0.35}, "agreement": "The slab's 4 methods with dispersion agree on the sign, and span 0.14 eV, or 31% of r²SCAN+rVV10's value. RPBE, without dispersion, has the same sign as r²SCAN+rVV10.", "zero_point_term_to_add_eV": {"r²SCAN+rVV10": 0.06}}, {"quantity": "reaction energy before anything leaves", "definition": "The energy of the path's end less that of the reactants apart.", "eV": {"r²SCAN+rVV10": -0.29, "HSE06-D3(BJ)": -0.22, "rev-vdW-DF2": -0.19, "RPBE": 0.15, "ωB97M-V": -0.23}, "agreement": "The slab's 4 methods with dispersion agree on the sign, and span 0.10 eV, or 34% of r²SCAN+rVV10's value. RPBE, without dispersion, has the opposite sign to r²SCAN+rVV10.", "zero_point_term_to_add_eV": {"r²SCAN+rVV10": 0.05}}, {"quantity": "desorption energy of what leaves", "definition": "The energy of the products apart less that of the path's end. It includes the surface's relaxation afterwards, and no barrier to it was searched for.", "eV": {"r²SCAN+rVV10": -0.15, "HSE06-D3(BJ)": -0.1, "rev-vdW-DF2": -0.27, "RPBE": -0.77, "ωB97M-V": -0.12}, "agreement": "The slab's 4 methods with dispersion agree on the sign, and span 0.17 eV, or 113% of r²SCAN+rVV10's value. RPBE, without dispersion, has the same sign as r²SCAN+rVV10.", "zero_point_term_to_add_eV": {"r²SCAN+rVV10": 0.0}}], "rate_constants": {"about": "log₁₀ of rates in s⁻¹ over one saddle at one site, by harmonic transition-state theory. Each takes its method's energies, and r²SCAN+rVV10's quantum vibrations of the atoms that the zero-point terms cover, with those under 50 cm⁻¹ raised to that. The spread is that of the methods with dispersion. It isn't the whole error, since tunnelling, other paths, anharmonic motion and the other atoms' entropy are left out. None is given where a barrier is too low for the theory, or from a molecule that the method binds by under 3kT. They haven't been checked against measurements, and aren't rates of growth or etching.", "tables": [{"of": "From the gas over the saddle. It's for a free site and an ideal gas at 1 Torr, and holds while adsorbed molecules mostly desorb again. None is given where they would mostly fill the site.", "rates": [{"celsius": 700, "log10_per_second": {"r²SCAN+rVV10": 2.5, "HSE06-D3(BJ)": 2.1, "rev-vdW-DF2": 2.0, "RPBE": -0.4, "ωB97M-V": 1.5}, "spread_in_decades": 1.0}, {"celsius": 900, "log10_per_second": {"r²SCAN+rVV10": 2.5, "HSE06-D3(BJ)": 2.2, "rev-vdW-DF2": 2.1, "RPBE": 0.1, "ωB97M-V": 1.7}, "spread_in_decades": 0.8}, {"celsius": 1100, "log10_per_second": {"r²SCAN+rVV10": 2.6, "HSE06-D3(BJ)": 2.3, "rev-vdW-DF2": 2.2, "RPBE": 0.5, "ωB97M-V": 1.8}, "spread_in_decades": 0.8}]}, {"of": "From the adsorbed complex over the saddle. The molecule can desorb instead, so this doesn't rank gases by how readily they react.", "rates": [{"celsius": 700, "log10_per_second": {"r²SCAN+rVV10": 5.5, "HSE06-D3(BJ)": 5.1, "rev-vdW-DF2": 5.8, "RPBE": 6.1, "ωB97M-V": 4.5}, "spread_in_decades": 1.3}, {"celsius": 900, "log10_per_second": {"r²SCAN+rVV10": 6.8, "HSE06-D3(BJ)": 6.5, "rev-vdW-DF2": 7.1, "RPBE": 7.4, "ωB97M-V": 6.1}, "spread_in_decades": 1.0}, {"celsius": 1100, "log10_per_second": {"r²SCAN+rVV10": 7.8, "HSE06-D3(BJ)": 7.5, "rev-vdW-DF2": 8.0, "RPBE": 8.3, "ωB97M-V": 7.1}, "spread_in_decades": 0.9}]}]}, "states": {"about": "All of these are r²SCAN+rVV10's, unless a key names another method. An atom's number is its place in the cell, and a bonded neighbour is any atom within about 1.3 times the sum of the covalent radii, which at a saddle can be a mere contact. Energies count from the surface before the step, with any arriving gas far away. An imaginary wavenumber is from DFT's curvature along a direction that the optimiser's model gave, so its size is a lower limit. Stiff vibrations are the harmonic ones above 1300 cm⁻¹, of the atoms around the reacting bonds alone. A slab's gap and edges are those of the whole thin slab at its k-points, surface states and underside included, so they aren't the material's own. Those points omit Γ, so they can overstate even the slab's gap, and serve only to compare states. Where a molecule has no bound empty level, its LUMO is a state of its box. The dipole is the whole cell's, and is positive where its positive end is on top.", "in_order": [{"state": "the surface before the step", "is": "a minimum", "lengths_Å": {"Ga2–C114": 1.97}, "bonded_neighbours_Å": {"Ga2": "C114 1.97, N23 1.97, N22 1.98, N6 1.99", "C114": "H119 1.09, H120 1.10, C115 1.53, Ga2 1.97"}, "bader_charges_e": {"Ga2": 1.55, "C114": -0.35}, "gap_eV": {"r²SCAN+rVV10": 2.7, "HSE06-D3(BJ)": 3.53}, "band_edges_from_the_vacuum_eV": {"r²SCAN+rVV10": {"highest_filled": -5.71, "lowest_empty": -3.01}, "HSE06-D3(BJ)": {"highest_filled": -6.15, "lowest_empty": -2.62}}, "dipole_e_Å": 0.29}, {"state": "the arriving gas", "is": "a molecule of NH₃", "lengths_Å": {"N121–H122": 1.01}, "stiff_vibrations_per_cm": [1670, 1671, 3473, 3592, 3595], "bonded_neighbours_Å": {"N121": "H122 1.01, H123 1.01, H124 1.01", "H122": "N121 1.01"}, "bader_charges_e": {"N121": -1.05, "H122": 0.35}, "homo_lumo_gap_eV": {"r²SCAN+rVV10": 6.23, "HSE06-D3(BJ)": 6.76}}, {"state": "the adsorbed complex", "is": "a minimum off the path, the lowest that was found with the gas whole, which may lie at another site", "energy_eV": -1.69, "lengths_Å": {"N121–H122": 1.02, "N121–Ga3": 2.04, "H123–N15": 1.9}, "bonded_neighbours_Å": {"Ga3": "N7 1.86, N23 1.94, N24 1.95, N121 2.04", "N15": "Ga11 1.82, Ga20 1.91, Ga19 1.92", "N121": "H124 1.01, H122 1.02, H123 1.05, Ga3 2.04", "H122": "N121 1.02", "H123": "N121 1.05"}, "bader_charges_e": {"Ga3": 1.67, "N15": -1.6, "N121": -1.19, "H122": 0.41, "H123": 0.48, "sum over the atoms from the gas": 0.1}, "gap_eV": {"r²SCAN+rVV10": 2.64, "HSE06-D3(BJ)": 3.48}, "dipole_e_Å": 0.72, "other_bonds_since_the_reactants": "Ga3–N121 formed"}, {"state": "the path's start", "is": "a minimum", "energy_eV": -1.59, "lengths_Å": {"H122–C114": 2.57, "N121–H122": 1.02, "Ga2–C114": 1.98, "N121–Ga2": 3.71}, "other_bonds_since_the_reactants": "Ga3–N121 formed"}, {"state": "the saddle", "is": "a saddle", "energy_eV": -0.06, "lengths_Å": {"H122–C114": 1.27, "N121–H122": 1.56, "Ga2–C114": 2.24, "N121–Ga2": 3.25}, "angles_deg": {"N121–H122–C114": 159, "Ga2–C114–H122": 68}, "imaginary_wavenumber_per_cm": 843, "bonded_neighbours_Å": {"Ga2": "N23 1.89, N22 1.93, N6 1.94, C114 2.24", "C114": "H120 1.09, H119 1.10, H122 1.27, C115 1.53, Ga2 2.24", "N121": "H124 1.01, H123 1.02, Ga3 1.91", "H122": "C114 1.27"}, "bader_charges_e": {"Ga2": 1.65, "C114": -0.38, "N121": -1.26, "H122": 0.32}, "gap_eV": {"r²SCAN+rVV10": 2.42, "HSE06-D3(BJ)": 3.26}, "dipole_e_Å": 0.63, "other_bonds_since_the_reactants": "Ga3–N121 formed"}, {"state": "the path's end", "is": "a minimum", "energy_eV": -0.29, "lengths_Å": {"H122–C114": 1.12, "N121–H122": 2.49, "Ga2–C114": 2.72, "N121–Ga2": 3.55}, "bonded_neighbours_Å": {"Ga2": "N23 1.86, N22 1.89, N6 1.91", "C114": "H119 1.09, H120 1.09, H122 1.12, C115 1.52", "N121": "H124 1.01, H123 1.02, Ga3 1.86", "H122": "C114 1.12"}, "bader_charges_e": {"Ga2": 1.64, "C114": -0.02, "N121": -1.3, "H122": -0.04}, "gap_eV": {"r²SCAN+rVV10": 2.29, "HSE06-D3(BJ)": 3.14}, "dipole_e_Å": 0.48, "other_bonds_since_the_reactants": "Ga3–N121 formed"}, {"state": "the surface after the step", "is": "a minimum", "lengths_Å": {"N121–Ga2": 2.03}, "stiff_vibrations_per_cm": [1559, 3442, 3455, 3539], "bonded_neighbours_Å": {"Ga2": "N23 1.91, N6 1.95, N22 1.97, N121 2.03", "N121": "H124 1.02, H123 1.02, Ga2 2.03, Ga3 2.15"}, "bader_charges_e": {"Ga2": 1.68, "N121": -1.27}, "gap_eV": {"r²SCAN+rVV10": 2.52, "HSE06-D3(BJ)": 3.35}, "band_edges_from_the_vacuum_eV": {"r²SCAN+rVV10": {"highest_filled": -5.24, "lowest_empty": -2.73}, "HSE06-D3(BJ)": {"highest_filled": -5.68, "lowest_empty": -2.33}}, "dipole_e_Å": 0.55, "other_bonds_since_the_reactants": "Ga3–N121 formed"}, {"state": "the leaving gas", "is": "a molecule of C₂H₆", "lengths_Å": {"H122–C114": 1.09}, "bonded_neighbours_Å": {"C114": "H119 1.09, H122 1.09, H120 1.09, C115 1.52", "H122": "C114 1.09"}, "bader_charges_e": {"C114": 0.06, "H122": -0.02}, "homo_lumo_gap_eV": {"r²SCAN+rVV10": 8.37, "HSE06-D3(BJ)": 8.77}}]}, "structures": {"about": "Positions in Å of the reacting groups and the atoms that hold them, with the vacuum along +z. The slab is periodic in its plane, so two bonded atoms may be printed a cell apart. The minima and saddles are r²SCAN+rVV10's.", "the path's start": "Ga2 4.76 2.52 14.02; Ga3 7.93 2.66 13.84; N6 4.77 4.50 13.85; N22 3.19 1.93 12.98; N23 6.34 1.94 13.01; C114 4.64 2.03 15.94; C115 4.96 3.15 16.92; H116 5.94 3.61 16.74; H117 4.23 3.96 16.84; H118 4.94 2.82 17.96; H119 3.61 1.67 16.10; H120 5.25 1.13 16.11; N121 8.00 1.65 15.62; H122 7.19 1.81 16.20; H123 7.99 0.65 15.30; H124 8.83 1.83 16.17", "the saddle": "Ga2 4.81 2.54 13.86; Ga3 7.92 2.66 13.95; N6 4.78 4.47 13.88; N22 3.19 1.93 13.00; N23 6.36 1.93 12.96; C114 4.69 1.95 16.01; C115 4.57 3.05 17.07; H116 5.55 3.34 17.44; H117 4.08 3.95 16.67; H118 3.97 2.72 17.92; H119 3.70 1.76 15.55; H120 4.89 0.97 16.44; N121 7.45 1.92 15.65; H122 5.89 2.00 15.60; H123 7.68 0.93 15.70; H124 7.86 2.39 16.45", "the path's end": "Ga2 4.79 2.57 13.71; Ga3 7.94 2.65 14.03; N6 4.77 4.48 13.88; N22 3.17 1.92 12.99; N23 6.38 1.93 12.98; C114 4.23 1.87 16.28; C115 3.62 3.11 16.91; H116 4.38 3.70 17.43; H117 3.12 3.75 16.19; H118 2.87 2.82 17.65; H119 3.52 1.28 15.69; H120 4.66 1.19 17.01; N121 7.64 1.95 15.74; H122 5.16 2.10 15.70; H123 7.86 0.97 15.81; H124 8.12 2.45 16.48"}, "notes_on_the_results": {"doubts": ["The products apart lie below the path's end, so the surface or the molecule has rearranged, and the desorption energy is no plain binding energy."]}, "run_times": ["relaxations with the learned potential PET-MAD and D3(BJ) (120 atoms): 71 s on 8 vCPUs (AMD EPYC).", "search for the step's paths with the learned potential PET-MAD and D3(BJ) (124 atoms): 4,199 s on 16 vCPUs (AMD EPYC).", "r²SCAN+rVV10 relaxation in our DFT code, with the learned potential PET-MAD choosing the steps, 5 runs (116 to 124 atoms): 92 to 227 s each on 16 vCPUs (AMD EPYC, Intel Xeon).", "r²SCAN+rVV10 single point in our DFT code, with a search for lower electronic states, 8 runs (116 to 124 atoms): 119 to 314 s each on 16 vCPUs (AMD EPYC, Intel Xeon, Intel Xeon 6975P-C).", "r²SCAN+rVV10 relaxation of a molecule in our DFT code, with the learned potential PET-MAD choosing the steps, 2 runs (4 to 8 atoms): 12 to 54 s each on 8 vCPUs (AMD EPYC, Intel Xeon).", "r²SCAN+rVV10 single point of a molecule in our DFT code, with a search for lower electronic states, 2 runs (4 to 8 atoms): 13 to 43 s each on 8 vCPUs (AMD EPYC, Intel Xeon).", "r²SCAN+rVV10 search for saddles and their ends in our DFT code, with the learned potential PET-MAD choosing the steps (124 atoms): 1,296 s on 16 vCPUs (AMD EPYC).", "rev-vdW-DF2 single point of a molecule in our DFT code, with a search for lower electronic states, 2 runs (4 to 8 atoms): 10 to 12 s each on 8 vCPUs (AMD EPYC).", "RPBE single point of a molecule in our DFT code, with a search for lower electronic states, 2 runs (4 to 8 atoms): 6 to 134 s each on 8 vCPUs (AMD EPYC, Intel Xeon).", "HSE06-D3(BJ) single point of a molecule in our DFT code, with a search for lower electronic states, 2 runs (4 to 8 atoms): 11 to 13 s each on 8 vCPUs (AMD EPYC).", "ωB97M-V single point of a molecule in our DFT code, with a search for lower electronic states, 2 runs (4 to 8 atoms): 32 s each on 8 vCPUs (AMD EPYC).", "rev-vdW-DF2 single point in our DFT code, with a search for lower electronic states (120 atoms): 103 s on 16 vCPUs (AMD EPYC).", "RPBE single point in our DFT code, with a search for lower electronic states (120 atoms): 238 s on 16 vCPUs (Intel Xeon).", "HSE06-D3(BJ) single point in our DFT code, with a search for lower electronic states (120 atoms): 1,010 s on 16 vCPUs (Intel Xeon).", "ωB97M-V single point in our DFT code, with a search for lower electronic states (120 atoms): 4,113 s on 16 vCPUs (Intel Xeon).", "rev-vdW-DF2 single points on 4 structures in our DFT code, with a search for lower electronic states (124 atoms): 628 s on 16 vCPUs (Intel Xeon).", "RPBE single points on 4 structures in our DFT code, with a search for lower electronic states (124 atoms): 350 s on 16 vCPUs (AMD EPYC).", "HSE06-D3(BJ) single points on 4 structures in our DFT code, with a search for lower electronic states (124 atoms): 5,782 s on 16 vCPUs (AMD EPYC).", "ωB97M-V single points on 4 structures in our DFT code, with a search for lower electronic states (124 atoms): 11,686 s on 16 vCPUs (AMD EPYC).", "r²SCAN+rVV10 force constants by finite differences in our DFT code, 5 runs (116 to 124 atoms): 993 to 2,435 s each on 16 vCPUs (AMD EPYC, Intel Xeon 6975P-C).", "r²SCAN+rVV10 force constants by finite differences in our DFT code, 2 runs (4 to 8 atoms): 40 to 104 s each on 8 vCPUs (AMD EPYC)."]}